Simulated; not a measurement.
{"formula": "Cs2InCmI6", "space_group": "Fm-3m", "property": "relaxed structure and formation energy", "method": {"name": "r²SCAN+rVV10", "program": "dft", "known_error": "On compounds of Pa to Cm in our tests, with or without rVV10, it missed over 50 measured formation enthalpies by 0.07 to 0.08 eV per atom and 147 volumes by 2.2% on average."}, "notes": ["DFT took every step of the relaxation. No distortion of lower symmetry was looked for, except any that an order of spins or orbitals brings, so the crystal may be unstable against one.", "The values with spin–orbit coupling rest on a further run, with no atom moved and the spins started along c. All the others leave it out. With Pa to Cm we haven't tested the coupling's effect on the formation energy against measurement, and it can differ much between functionals and between programs.", "The hull is built from a list of measured and predicted phases of these elements, in the same method. Most of those were relaxed by a learned potential and then loosely by DFT, which in a few left the potential's cell as it was.", "In our tests the cohesive energies of Th to Cm missed by up to 1 eV per atom.", "The density takes Cm's mass number as 247.", "Our list of phases has no other structure of this formula, so none was compared.", "Nearly all the compounds of Cm from which the hull is built are copies of like elements' compounds, so a missing competing phase is likelier than usual.", "Curium has no stable isotope, so this crystal is radioactive.", "The gap of a halide in r²SCAN+rVV10 is typically 25 to 35% too narrow, by our tests.", "With spin–orbit coupling a gap in r²SCAN+rVV10 is usually too narrow, so it needn't be nearer the real one than the gap without.", "r²SCAN+rVV10 can choose the wrong magnetic order, or give one to a crystal that really has none."], "caution": "Some of these results are doubtful; see the notes after them.", "values": {"formation_energy_eV_per_atom": -1.406, "energy_above_hull_meV_per_atom": 60, "cohesive_energy_eV_per_atom": 3.11, "band_gap_eV": 1.7, "gap_is_direct": false, "least_direct_gap_eV": 1.85, "density_g_per_cm3": 4.61, "volume_Å3_per_atom": 50.01, "magnetic_order": "ferromagnetic", "kind_of_order_is_decided_in_this_method": false, "net_moment_μB_per_formula_unit": 7.0, "formation_energy_with_spin_orbit_eV_per_atom": -1.384, "band_gap_with_spin_orbit_eV": 1.47, "dimensions_of_bonding": 3, "is_polar": false, "nearest_neighbours_Å": {"Cm–I": 3.05, "In–I": 3.25, "Cs–I": 4.46}, "neighbours": {"Cs": "12 I at 4.46 Å [CsI₁₂ cuboctahedron]", "In": "6 I at 3.25 Å [InI₆ octahedron]", "Cm": "6 I at 3.05 Å [CmI₆ octahedron]", "I": "1 Cm at 3.05 Å, 1 In at 3.25 Å and 4 Cs at 4.46 Å"}, "lowest_mixture_of_other_formulas": [{"formula": "Cs3CmI6", "space_group": "P4_2/m", "share_of_atoms": 0.667, "formation_energy_eV_per_atom": -1.736, "structure_is_by_analogy": true}, {"formula": "InI", "space_group": "Cmcm", "share_of_atoms": 0.2, "formation_energy_eV_per_atom": -0.522, "structure_is_from": "the Materials Project"}, {"formula": "CmI3", "space_group": "Cmcm", "share_of_atoms": 0.133, "formation_energy_eV_per_atom": -1.534, "structure_is_by_analogy": true}], "energy_above_that_mixture_meV_per_atom": 60}, "structure": {"cell": {"a": 12.6}, "sites": [["Cs", "8c", 0.25, 0.25, 0.25], ["In", "4a", 0, 0, 0], ["Cm", "4b", 0.5, 0.5, 0.5], ["I", "24e", 0.258, 0, 0]], "relaxed_in": "r²SCAN+rVV10", "before_relaxation": {"source": "a guess, made by putting other elements into another crystal's structure, with its cell estimated from like compounds, by learned potentials and a fit to DFT's volumes", "space_group": "Fm-3m", "cell": {"a": 12.711}, "sites": [["Cs", "8c", 0.25, 0.25, 0.25], ["In", "4a", 0, 0, 0], ["Cm", "4b", 0.5, 0.5, 0.5], ["I", "24e", 0.2607, 0, 0]]}}, "notes_on_the_results": {"notes": ["Through its 6 I, In shares corners with 6 Cm. Through its 6 I, Cm shares corners with 6 In. That count leaves out Cs.", "The formation energy is relative to bcc Cs, fcc In, antiferromagnetic distorted double hcp Cm and solid I₂.", "The relaxed crystal is itself among the listed phases, one built by analogy with a form of Cs₂YInI₆.", "The magnetic order is undecided, since the lowest states are too close to rank with confidence.", "The gap depends on the order: in r²SCAN+rVV10 and on the same k-points, another state, with opposed spins and no net moment, has a gap that is 0.07 eV wider.", "The band gap runs from the top of the valence bands at L in the majority spin to the bottom of the conduction bands at Γ in the other. The least direct gap within one spin lies at L."]}, "run_times": {"relaxation_and_ground_state": ["r²SCAN+rVV10 single point, 4 runs (spin-polarised): from 43 s (10 atoms, 16 k-points, light settings) to 93 s (20 atoms, 8 k-points, light settings) on 4 vCPUs (Intel Xeon), summing to 4.1 min.", "r²SCAN+rVV10 single point, 2 runs (20 atoms, spin-polarised): 25 s (16 k-points, light settings) and 3.1 min (49 k-points) on 16 vCPUs (Intel Xeon).", "r²SCAN+rVV10 relaxation (10 atoms, 16 k-points, spin-polarised, 6 steps): 4.6 min on 4 vCPUs (Intel Xeon).", "r²SCAN+rVV10 relaxation, 3 runs (spin-polarised): from 34 s (10 atoms, 128 k-points, 4 steps) to 2.5 min (10 atoms, 5×5×5 k-mesh, 3 steps) on 16 vCPUs, summing to 5.4 min.", "r²SCAN+rVV10 relaxation (20 atoms, 49 k-points, spin-polarised, 2 steps): 5.7 min on 32 vCPUs (Intel Xeon).", "r²SCAN+rVV10 single point with band energies, 2 runs (10 atoms, 128 k-points, spin-polarised): 15 s (bands at 13 k-points) and 36 s (bands at 22 k-points) on 16 vCPUs.", "r²SCAN+rVV10 single point with band energies (10 atoms, 16 k-points, bands at 8 k-points, spin-polarised): 63 s on 4 vCPUs (Intel Xeon).", "r²SCAN+rVV10+SOC single point with band energies, 2 runs (10 atoms, 16 k-points): 2.3 min (bands at 8 k-points) and 8.7 min (with a search for the band edges over many further k-points) on 16 vCPUs (Intel Xeon).", "Together these used 9.2 vCPU-hours."]}}